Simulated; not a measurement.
{"formula": "Nd2O2(O2)", "space_group": "C2/m", "property": "Seebeck coefficient against doping and temperature", "of": {"carriers": "holes"}, "method": {"name": "Boltzmann equation at a constant relaxation time, on HSE06's bands without spin–orbit coupling", "program": "Our DFT code and BoltzTraP2 26.3.1", "known_error": "In our only tests with gaps over 1 eV in r²SCAN, on three oxides and TiCoSb, whose gaps reach 2.2 eV, it fell short of all 14 measured coefficients, typically by a third. Those tests were with spin–orbit coupling. Our tests had bands that were fitted to HSE06's levels at fewer k-points."}, "notes": ["Each mass is that of one parabolic band with as many holes and the same conductivity or Seebeck coefficient.", "The values without an axis are for grains of all orientations side by side. In so low a symmetry the axes are the conductivity's principal ones, which are found anew at each doping and temperature.", "While one sign of carrier conducts, the coefficient depends on how the relaxation time changes with energy, and not on its length. The second set of values has scattering in proportion to the density of states, which in doped crystals missed measurements by more, nearly always falling short, and sometimes had the wrong sign.", "Doping only moves the Fermi level in the static crystal's bands, which is crude at 10²¹ per cm³. Phonon drag and polarons are left out, and whether the crystal can be so doped or so heated isn't calculated.", "The remaining notes are on the crystal's structure and ground state.", "Nd is calculated as trivalent, with its 4f electrons held in the core, so their moment and levels are left out. Its PAW file is pslibrary's, regenerated with an added f projector that was set by agreement with VASP.", "The gap in r²SCAN is usually too narrow, but the 4f levels that are left out, above all Pr's and Tb's, can really lie inside a wide gap, and make the real one narrower still."], "caution": "Some of these results are doubtful; see the notes after them.", "structure": {"cell": {"a": 6.719, "b": 4.035, "c": 6.518, "beta": 97.93}, "sites": [["Nd", "4i", 0.1984, 0, 0.2311], ["O", "4i", 0.1525, 0, 0.8583], ["O", "4i", 0.4226, 0, 0.5714]], "relaxed_in": "r²SCAN", "starting_structure": "a calculated one from the Materials Project"}, "values": {"net_doping_per_cm3": [1e+18, 1e+19, 1e+20, 1e+21], "seebeck_coefficient_microvolt_per_K": {"300 K": [634, 437, 246, 105], "600 K": [757, 559, 363, 187], "900 K": [823, 624, 427, 237]}, "seebeck_coefficient_with_scattering_by_density_of_states_microvolt_per_K": {"300 K": [573, 376, 184, 24], "600 K": [669, 471, 274, 93], "900 K": [736, 538, 340, 152]}, "seebeck_coefficient_by_axis_microvolt_per_K": {"best conducting": {"300 K": [636, 438, 247, 104], "600 K": [753, 554, 358, 180], "900 K": [812, 614, 416, 225]}, "second": {"300 K": [630, 432, 241, 106], "600 K": [763, 565, 370, 198], "900 K": [838, 639, 442, 254]}, "third": {"300 K": [640, 442, 250, 105], "600 K": [761, 563, 367, 188], "900 K": [827, 629, 432, 242]}}, "conductivity_over_relaxation_time_1e18_per_ohm_m_s": {"300 K": [0.019, 0.19, 1.9, 15], "600 K": [0.014, 0.14, 1.3, 12], "900 K": [0.0099, 0.099, 0.98, 8.9]}, "conductivity_over_relaxation_time_by_axis_1e18_per_ohm_m_s": {"best conducting": {"300 K": [0.032, 0.32, 3.1, 25], "600 K": [0.022, 0.22, 2.2, 19], "900 K": [0.015, 0.15, 1.5, 14]}, "second": {"300 K": [0.018, 0.18, 1.7, 14], "600 K": [0.013, 0.13, 1.2, 11], "900 K": [0.0095, 0.095, 0.94, 8.8]}, "third": {"300 K": [0.0086, 0.086, 0.84, 6.9], "600 K": [0.0064, 0.063, 0.62, 5.3], "900 K": [0.0047, 0.047, 0.46, 4.2]}}, "fermi_level_below_the_valence_band_top_eV": {"300 K": [-0.13, -0.07, 0.0, 0.1], "600 K": [-0.32, -0.21, -0.08, 0.05], "900 K": [-0.56, -0.38, -0.2, -0.01]}, "conductivity_mass_in_electron_masses": {"300 K": [1.5, 1.5, 1.5, 1.8], "600 K": [2.1, 2.1, 2.1, 2.4], "900 K": [2.9, 2.9, 2.9, 3.2]}, "seebeck_mass_in_electron_masses": {"300 K": [3.0, 3.0, 3.0, 3.8], "600 K": [3.9, 3.9, 3.9, 4.3], "900 K": [4.3, 4.3, 4.3, 4.4]}, "highest_power_factor_over_relaxation_time_1e10_W_per_m_K2_s": {"300 K": 17, "600 K": 41, "900 K": 50}, "doping_at_that_power_factor_per_cm3": {"300 K": 1e+21, "600 K": 1e+21, "900 K": 1e+21}, "seebeck_coefficient_at_that_power_factor_microvolt_per_K": {"300 K": 105, "600 K": 187, "900 K": 237}, "gap_of_these_bands_eV": 5.26}, "ground_state": {"method": "r²SCAN", "program": "our DFT code", "energy_above_hull_meV_per_atom": 0, "magnetic_order_without_4f_moments": "none"}, "notes_on_the_results": {"notes": ["HSE06's levels were calculated at every k-point. A rough fit to them, from r²SCAN's bands, served only to choose the first of those k-points.", "The bands have a gap of 5.26 eV, against a gap of 4.04 eV in r²SCAN. The 4f electrons of Nd are held in the core. That leaves out their moments, which would scatter the carriers, and their levels, which may lie in the gap and trap them.", "Within 0.3 eV of their top, the valence bands have maxima at the zone-boundary point k = (0.5, 0.5, −0.5) (2 valleys), at a point near k = (0.65, 0, 0.38) (2 valleys, 0.15 eV lower) and at a point near k = (0.83, 0, −0.47) (2 valleys, 0.20 eV lower). Here k is in the reciprocal axes of the conventional cell. Valleys with a barrier of under 15 meV between them count as one. Where two bands cross, the interpolation can make the crossing look like a valley.", "These bands leave out spin–orbit coupling, which our DFT code can't give with the PAW files that we made to hold 4f in the core. It would change the coefficient wherever it splits or moves a band's edge. In VASP's r²SCAN, the bands have a gap of 4.05 eV with it, and a gap of 4.06 eV without.", "The sums count the calculated bands' states within 1.2 eV of the band edges, with BoltzTraP2's limit on the Fermi function's argument (fd._FD_XMAX) set to 60. For the second set, our script finds the mean squared velocity at each energy in bins of 0.005 meV, on up to eight randomly shifted k-meshes.", "BoltzTraP2 interpolated the bands from 401 k-points that symmetry leaves distinct, and misses further points near the edges by about 1 meV. As a check, the sums were repeated with those further points in the interpolation, with other random shifts. That changes the given tables of Seebeck coefficients and conductivities by 1% or less, with a coefficient's size taken as at least 86 μV/K and at most 500.", "The highest power factor is sought among the dopings of 10¹⁷ to 10²¹ per cm³ that give the coefficient the carriers' own sign, and leave the Fermi level within 0.5 eV of the gap. At 300, 600 and 900 K it is still rising at one of those limits."]}, "run_times": {"this_property": ["Our DFT code, r²SCAN single point with band energies, 5 runs (6 atoms, 108 k-points): from 5 s (bands at 21 k-points) to 10 s (bands at 303 k-points) on 4 vCPUs, summing to 35 s.", "Gaussian-process model of a hybrid's correction to the bands, 4 runs: 2 s each on 4 vCPUs (Intel Xeon), summing to 8 s.", "Our DFT code, HSE06 single point with band energies, 5 runs (6 atoms, 64 k-points, light settings): from 31 s (bands at 7 k-points) to 37 min (bands at 451 k-points) on 16 vCPUs, summing to 41 min.", "BoltzTraP2, band interpolation and Boltzmann transport, 2 runs (6 atoms, 6 bands): 21 s (401 irreducible k-points) and 24 s (441 irreducible k-points) on 4 vCPUs (AMD EPYC).", "BoltzTraP2, band interpolation and search for valleys (6 atoms, 6 bands, 401 irreducible k-points): 3 s on 4 vCPUs (AMD EPYC).", "Together these used 11 vCPU-hours."]}}